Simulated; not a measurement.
{"formula": "BiScF6", "space_group": "R-3", "property": "electric field gradients and quadrupole couplings", "method": {"name": "r²SCAN", "program": "dft", "known_error": "In our tests on 74 crystals, 83 quadrupole couplings of various elements lay typically 10% from the measured ones, and within 25% four times in five, though small ones can be far off."}, "notes": ["The gradients are for atoms at rest. Vzz is the tensor's principal value of largest size. A coupling is the size of eQVzz/h, for the isotope's tabulated quadrupole moment Q (Stone, IAEA, INDC(NDS)-0833, 2021, and for Bi arXiv:2503.19488). The gradients are calculated with harder PAW data than usual, which can change the gradients at elements other than Bi by about a tenth.", "Spin–orbit coupling is left out, which can move the gradients at and beside Bi. In our tests it moved some heavy elements' by next to nothing, and Bi's in Bi₂Se₃ by over half.", "The remaining notes are on the crystal's structure and ground state.", "Without spin–orbit coupling, the gap in r²SCAN of a compound of Pb, Bi or Po can be far wider than the real one, as it is in PbTe and Bi₂Te₃.", "With spin–orbit coupling a gap in r²SCAN is usually too narrow, so it needn't be nearer the real one than the gap without."], "structure": {"cell": {"a": 5.719, "c": 14.936}, "sites": [["Bi", "3a", 0, 0, 0], ["Sc", "3b", 0, 0, 0.5], ["F", "18f", 0.0215, 0.4123, 0.2451]], "relaxed_in": "r²SCAN", "starting_structure": "a calculated one from the Alexandria database"}, "values": {"sites": {"Bi": {"Vzz_1e21_V_per_m2": -1.71, "asymmetry": 0.0, "Vzz_axis": "along c", "isotope": "209Bi", "quadrupole_coupling_size_MHz": 17.5, "highest_NQR_line_MHz": 2.91}, "Sc": {"Vzz_1e21_V_per_m2": -0.29, "asymmetry": 0.0, "isotope": "45Sc", "quadrupole_coupling_size_MHz": 1.52, "highest_NQR_line_MHz": 0.326}, "F": {"Vzz_1e21_V_per_m2": 6.85, "asymmetry": 0.14}}}, "ground_state": {"method": "r²SCAN", "program": "dft", "energy_above_hull_meV_per_atom": 60, "magnetic_order": "none"}, "notes_on_the_results": {"notes": ["By Löwdin's projections, Bi's p orbital along the axis of Vzz holds 0.38 electrons, and the two across it 0.38 each on average. These counts move charge from anions to cations, so they compare only between sites with like neighbours, and to about 0.03 electron. In our tests an imbalance of under 0.2 electron followed the gradient poorly."]}, "run_times": {"this_property": ["r²SCAN single point with electric field gradients (8 atoms, 320 k-points, 800 eV cutoff): 18 s on 4 vCPUs (AMD EPYC).", "r²SCAN single point (8 atoms, 320 k-points): 9 s on 4 vCPUs (AMD EPYC).", "Together these used 1.8 vCPU-minutes."]}}